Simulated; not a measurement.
{"formula": "MgPd4Sn", "space_group": "C2/m", "property": "optical response and colour of a metal", "method": {"name": "r²SCAN", "program": "dft", "known_error": "In our tests on 21 metals, its reflectance near 633 nm missed the measured one by 4 percentage points in the median, but by 19 to 28 in copper, TiN and AuAl₂, and in an earlier test by 38 in VN."}, "notes": ["The spectrum is that of independent particles, without local fields or spin–orbit coupling. The free electrons' damping isn't calculated, but taken as 0.1 eV. The transitions between bands are smeared by 0.1 eV, and their lifetimes, which would smooth peaks and dips, are left out.", "A reflectance is a flat surface's at normal incidence, and the colour is that of its mirror reflection in daylight. They and ε are means over polarisations. The film is free-standing and has that mean ε, and the sunlight is AM1.5G. The sphere is far smaller than the wavelength, and a value for a range is a mean over photon energy.", "The lowest plasmon is taken as the first energy at which ε₁ rises through zero with an ε₂ under 2, or under 5 if that zero is sharp."], "structure": {"cell": {"a": 9.309, "b": 3.704, "c": 5.89, "beta": 108.87}, "sites": [["Mg", "2a", 0, 0, 0], ["Pd", "4i", 0.3353, 0, 0.1688], ["Pd", "4i", 0.341, 0, 0.6712], ["Sn", "2c", 0, 0, 0.5]], "relaxed_in": "r²SCAN", "starting_structure": "a calculated one from the Alexandria database"}, "values": {"unscreened_plasma_energy_of_free_electrons_eV": 6.23, "least_unscreened_plasma_energy_over_polarisations_eV": 5.35, "polarisation_of_plasmon_and_onset": "in the direction in which the crystal conducts best", "lowest_plasmon_eV": null, "interband_onset_eV": null, "reflectance_percent": {"450 nm": 45, "550 nm": 55, "633 nm": 61, "650 nm": 62}, "permittivity_at_633_nm": {"ε1": -7.3, "ε2": 11}, "interband_ε2": {"0.5 eV": 62, "0.75 eV": 32, "1 eV": 23, "1.25 eV": 14, "1.5 eV": 12, "2 eV": 11, "3 eV": 8.4, "5 eV": 5.3}, "plasmonic_quality_−ε1/ε2_at_633_nm": 0.65, "colour_CIELAB": {"L*": 79, "a*": 1, "b*": 10, "C*": 10}, "sunlight_absorbed_by_an_opaque_piece_percent": 32, "daylight_through_a_10_nm_film_percent": 38, "width_of_hyperbolic_range_eV": 0.0, "absorption_of_a_small_sphere_in_water_um2_per_um3": {"400 to 700 nm": 26, "700 to 1350 nm": 5.0}, "mean_interband_ε2_from_800_to_2500_nm": 25}, "ground_state": {"method": "r²SCAN", "program": "dft", "energy_above_hull_meV_per_atom": 93, "magnetic_order": "none"}, "notes_on_the_results": {"notes": ["The free electrons' plasma energy is 6.23 eV (6.7 nearly perpendicular to the bc plane, 6.5 along b and 5.3 at 9° from c). The plasmon is given for light polarised in the direction in which the crystal conducts best. That polarisation's ε₁ first rises through zero at 6.38 eV, but with an ε₂ of 3.9 that is too damped to count as a plasmon. With such a loss a zero counts only if its width is under a fifth of its energy, and this one's width is more than that energy. That polarisation has no plasmon up to 24 eV.", "For light polarised in the direction in which the crystal conducts best, the ε₂ of the transitions between bands is already over 1 at 0.3 eV, the lowest energy that is looked at, so no onset is given.", "The absorption of a small sphere of it in water has no strong, clear peak between 0.5 and 5 eV, but rises to 73 μm² per μm³ by 5 eV. The sphere's plasmon needs ε₁ near −3.5 and a small ε₂.", "From 4.82 eV to 6.13 eV, ε₁ is negative for one polarisation and positive for another, and that is the widest of several such stretches. But to count as hyperbolic it has to be larger in size than ε₂ in both, and no such range is 0.05 eV wide. Within that stretch it comes nearest at 5.00 eV, where ε is −0.63 + 5.5i along b and 0.46 + 5.4i at 3° from c."]}, "run_times": {"this_property": ["r²SCAN single point with independent-particle optics (6 atoms, 672 k-points, 336-point k-mesh for the optics, 99 bands, k·p interpolation between the k-points): 77 s on 4 vCPUs (AMD EPYC)."]}}